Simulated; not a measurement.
{"formula": "Cs2K4Zn2O5", "space_group": "C2/m", "property": "band gap", "method": {"name": "HSE06, without phonons or spin–orbit coupling, but for the values that name the coupling", "program": "dft", "known_error": "In our tests on 31 oxides and halides of Zn, Cd, Ga, In, Ge, Sn or Sb, HSE06's gap was nearly always narrower than the measured one, by 0.55 eV on average."}, "notes": ["HSE06's band edges were sought on its k-mesh, at points where the ground state's bands lie at or near their edges, and where its own levels pointed to a narrower gap. So a place that symmetry doesn't fix is usually taken from those bands, and is only rough.", "Coordinates of k are in the reciprocal axes of the conventional cell."], "structure": {"cell": {"a": 6.947, "b": 11.492, "c": 6.847, "beta": 90.21}, "sites": [["Cs", "4i", 0.3287, 0, 0.3005], ["K", "4g", 0, 0.2316, 0], ["K", "4h", 0, 0.2245, 0.5], ["Zn", "4i", 0.2011, 0, 0.8071], ["O", "2a", 0, 0, 0], ["O", "8j", 0.2079, 0.3548, 0.2717]], "relaxed_in": "r²SCAN", "starting_structure": "a calculated one from the Open Quantum Materials Database"}, "values": {"band_gap_eV": 3.14, "gap_type": "indirect, but nearly direct", "valence_top_at": "near k = (0.56, 0.06, −0.25)", "conduction_bottom_at": "Γ", "least_direct_gap_eV": 3.17, "least_direct_gap_at": "Γ", "band_gap_with_spin_orbit_eV": 3.14}, "ground_state": {"method": "r²SCAN", "program": "dft", "energy_above_hull_meV_per_atom": 0, "band_gap_eV": 2.2, "magnetic_order": "none"}, "notes_on_the_results": {"notes": ["Spin–orbit coupling doesn't change the gap in r²SCAN on this structure, and so is taken not to change HSE06's."]}, "run_times": {"this_property": ["HSE06 single point with band energies (13 atoms, 32 k-points, bands at 3 k-points): 9 s on 16 vCPUs (AMD EPYC).", "r²SCAN+SOC single point with band energies (13 atoms, 32 k-points, with a search for the band edges over many further k-points): 38 s on 16 vCPUs (Intel Xeon).", "Together these used 13 vCPU-minutes.", "Of these, the runs added for a study of the band edges with spin–orbit coupling (methods run: r²SCAN+SOC) used 10 vCPU-minutes.", "A calculation may also rest on runs that weren't added for it."]}}